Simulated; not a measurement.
{"film": "amorphous In–Zn oxide (In:Zn = 2:1)", "defect": "one H in an oxygen vacancy", "method": "Plane-wave PAW DFT in VASP 6.6.1, with the potentials In_d, Ga_d_GW, Zn, O and H, at 450 eV, in a periodic amorphous cell of about 72 metal atoms, made self-consistent at the one k-point (¼, ¼, ¼). Each run begins with a rough one in PBEsol, which in a charged cell gives a BRMIX warning, as it starts from neutral atoms. Every run is a single point at a structure that r²SCAN relaxed in our DFT code, in a cell that a learned potential had quenched. A defect's structure is a minimum from a search about one site. It needn't be the lowest there, nor its charge the stable one. The cell has one defect for about 100 O, and a uniform background cancels any charge. Its O are matched to the perfect film's by the least movement, which also names any vacant site, and a distance from the defect is from the nearest of that site and its H. r²SCAN and LAK are meta-GGAs, and HSE06 is a screened hybrid. A quadrupole coupling, as NMR sees it, is C_Q = eQV_zz/h, where V_zz is the largest principal value in size of the electric field gradient at the nucleus, with the atoms at rest and no spin. η is that tensor's asymmetry, from 0 to 1, and near 1 the sign of C_Q means little. Q is 2.85783 for ²H, −25.58 for ¹⁷O, 772 for ¹¹⁵In, 107 for ⁷¹Ga and 122 for ⁶⁷Zn, in mb (Pyykkö, Mol. Phys. 116, 1328, 2018), the last good to 8%. The cores are frozen, so their polarisation is left out. The atoms described are any H, any hydroxyl's O, the nearest metal to any H on metal and, where electrons are trapped, the nearby metal or pair of metals whose spheres gain most s electrons in r²SCAN. Beside an H, those must also match the metals that hold the electrons in our DFT code. If that leaves no O or no metal, the most changed one is added, which is that within 4 Å whose 1s level the defect moves most, up or down. In, Ga and Zn count as bonded to O within 2.65, 2.35 and 2.5 Å, and to H within 2.45, 2.2 and 2.25, and H to O within 1.3.", "film's_making": "The film is modelled by 8 cubic, periodic and stoichiometric cells of 168 atoms, with no surface and no hydrogen of their own. A learned potential cooled each from a melt, at 30 K/ps from 1,900 to 700 K, at no pressure. Most compositions were cooled more slowly, but those like this one then tend to crystallise. r²SCAN relaxed the cells to zero pressure, though a cube keeps a shear stress of about 1 GPa, and aged them: it put a vacancy (neutral, and +2) or a proton at each O, or a hydride beside each metal atom, relaxed, undid that and relaxed again, and kept any form that was over 0.04 eV lower with no O–O or metal–metal bond. A wider search can still find lower ones. A sputtered or ALD film isn't made so, and its structure may differ.", "known_errors": "Against PySCF's r²SCAN with all electrons in 11 small molecules, the gradients at In, Ga and Zn were on average 10 to 12% too small with the usual potentials, and 2 to 4% with semicore ones, which free the next s and p shells. With either they were about 4% too small at O, and 3% too large at H. In four cells of amorphous InGaZnO₄, semicore potentials raised In's by 10%, Ga's by 9% and Zn's by 4%. No value here is corrected for that. In five defects' cells with the usual potentials, a cutoff of 600 eV or four k-points moved an element's in r²SCAN by under 1% on average. No larger cell was tried, and no second code has repeated a film.", "lab_check": "Against seven measured couplings of Zn, Ga and O in crystalline oxides and hydroxides, r²SCAN's median miss was 20%, which misses our bar of 15%, LAK's 20% and HSE06's 18%. r²SCAN's were 20 to 26% too small at three Ga, 43% at the one Zn, and up to 17% too large at three O. With semicore potentials, which we tried afterwards, its median miss was 18%. We found none at In or H, or in a film.", "series": "Quadrupole couplings: single H atoms in oxygen vacancies in amorphous In–Zn oxide (In:Zn = 2:1)", "cell": {"name": "cell 7, site 147", "atoms_with_no_defect": "In48 Zn24 O96", "side_Å": 13.01, "film's_density_g/cm³": 6.48}, "charge": "+1", "hydrogen_is": "H on metal", "metals_about_the_vacant_site_in_the_perfect_film": "In3Zn", "atoms_within_4_Å_of_the_defect_or_described_below,_by_their_numbers_in_this_cell,_xyz_in_Å": "the vacant site: 0.09 -0.07 0.23; H 167: 0.00 0.00 0.00; In 9: -1.46 0.62 1.19; In 8: 0.50 -0.62 -1.98; In 11: 1.01 -1.91 1.22; O 74: -0.98 -1.61 1.79; O 156: 1.25 -2.20 -0.79; Zn 63: 1.76 1.15 1.94; O 100: -1.48 2.35 -0.02; O 107: -0.12 1.31 2.64; O 162: -1.26 0.42 -2.47; O 89: 2.67 1.21 0.30; O 132: 1.32 1.34 -2.20; O 79: -2.98 -0.31 0.06; O 126: 2.02 -0.70 2.52; In 44: -0.56 2.37 -1.91; In 12: -2.85 -2.35 0.65; In 14: -3.38 -0.27 -1.96; O 98: -0.13 -2.34 -3.21; O 163: 2.49 -1.13 -2.90", "nuclei": [{"nucleus": "²H of atom 167", "is": "an H on metal", "neighbours_(and_how_many_O_each_metal_has)": "In at 1.98 Å (5 O), In at 2.13 Å (5 O); nearest O at 2.60 and 2.64 Å", "C_Q_MHz": {"r²SCAN": 0.037, "LAK": 0.039, "HSE06": 0.038}, "η": {"r²SCAN": 0.34, "LAK": 0.35, "HSE06": 0.33}}, {"nucleus": "¹⁷O of atom 156", "is": "the most changed O within 4 Å", "neighbours_(and_how_many_O_each_metal_has)": "In at 2.04 Å (4 O), In at 2.11 Å (5 O), In at 2.30 Å (5 O), In at 2.35 Å (6 O)", "from_the_defect_Å": 2.62, "in_the_perfect_film": "In at 2.06 Å (5 O), In at 2.17 Å (6 O), In at 2.25 Å (6 O), In at 2.30 Å (5 O)", "moved_from_there_Å": 0.18, "in_the_perfect_film_in_r²SCAN": {"C_Q_MHz": 1.84, "η": 0.87}, "C_Q_MHz": {"r²SCAN": -1.8, "LAK": -1.69, "HSE06": -1.91}, "η": {"r²SCAN": 0.71, "LAK": 0.78, "HSE06": 0.68}}, {"nucleus": "¹¹⁵In of atom 9", "is": "the nearest metal to an H on metal", "neighbours": "O at 2.09, 2.11, 2.11, 2.16 and 2.36 Å; H at 1.98 Å; nearest metal Zn at 3.31 Å", "from_the_defect_Å": 1.95, "in_the_perfect_film": "O at 2.08, 2.08, 2.09, 2.11 and 2.15 Å; nearest metal Zn at 3.16 Å", "moved_from_there_Å": 0.23, "in_the_perfect_film_in_r²SCAN": {"C_Q_MHz": 205, "η": 0.46}, "C_Q_MHz": {"r²SCAN": 133, "LAK": -132, "HSE06": 138}, "η": {"r²SCAN": 1.0, "LAK": 0.99, "HSE06": 0.99}}], "other_atoms_within_4_Å": {"columns": "the atom (and its neighbours), its distance from the defect in Å, C_Q in MHz in the perfect film in r²SCAN, the same here in r²SCAN, LAK and HSE06, and η here in r²SCAN", "rows": ["In 8 (5 O and 1 H, was 6 O) 2.13 -169 -238 -236 -251 0.71", "In 11 (4 O, was 5 O) 2.29 209 186 185 195 0.77", "O 74 (In4, was In3) 2.45 3.43 3.44 3.19 3.66 0.63", "Zn 63 (4 O, was 5 O) 2.68 -30.9 30.1 30.5 30.5 0.36", "O 100 (In3) 2.78 4.61 5.19 4.73 5.53 0.69", "O 107 (In2Zn2) 2.79 -2.09 1.85 1.73 1.98 0.74", "O 162 (In4) 2.81 -0.74 0.84 -0.77 0.95 0.93", "O 89 (In2Zn) 2.88 4.71 3.95 3.66 4.21 0.28", "O 132 (In4) 2.90 3.22 3.34 3.07 3.60 0.54", "O 79 (In4) 3.00 2.31 2.46 2.31 2.58 0.64", "O 126 (In2Zn, was In2Zn2) 3.06 -2.89 5.36 4.98 5.61 0.86", "In 44 (5 O) 3.09 181 166 165 176 0.35", "In 12 (5 O) 3.75 -74 172 170 183 0.37", "In 14 (5 O, was 6 O) 3.92 -269 -282 -280 -298 0.84", "O 98 (In3Zn) 3.97 2.12 2.00 1.92 2.13 0.90", "O 163 (In3Zn) 3.99 2.62 2.78 2.62 2.85 0.28"]}, "run_times": ["r²SCAN ground state, with core levels and field gradients, in VASP, 2 runs (168 atoms): 639 to 786 s each on 16 vCPUs (AMD EPYC).", "LAK ground state, with core levels and field gradients, in VASP (168 atoms): 754 s on 16 vCPUs (AMD EPYC).", "HSE06 ground state, with core levels and field gradients, in VASP (168 atoms): 3,045 s on 16 vCPUs (AMD EPYC)."]}